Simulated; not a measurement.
{"formula": "Hf2RuIr", "space_group": "P4/mmm", "property": "plasma frequency and Fermi velocity", "method": {"name": "r²SCAN", "program": "The DFT code and BoltzTraP2 26.3.1", "known_error": "In our tests on 28 metals, its plasma frequencies missed the measured ones by 13% in the median and were mostly too high, most of all in the magnets Fe and FeSn, at 1.7 and 2.6 times the measured."}, "notes": ["BoltzTraP2 interpolated the bands from 264 irreducible k-points. The sums over the Fermi surface are at 300 K, without spin–orbit coupling. The plasma frequency is Drude's, unscreened. All electrons are taken to have one mean free path λ, which isn't calculated. Correlations that make electrons heavier are left out."], "values": {"plasma_frequency_eV": 5.21, "rms_fermi_velocity_1e5_m_per_s": 5.75, "resistivity_times_mean_free_path_1e-16_ohm_m2": 11.1, "lowest_plasma_frequency_eV": 3.95, "highest_plasma_frequency_eV": 5.73, "resistivity_times_mean_free_path_along_best_axis_1e-16_ohm_m2": 9.08, "resistivity_times_mean_free_path_along_worst_axis_1e-16_ohm_m2": 19.6}, "structure": {"cell": {"a": 3.287, "c": 6.339}, "sites": [["Hf", "2g", 0, 0, 0.2499], ["Ru", "1c", 0.5, 0.5, 0], ["Ir", "1d", 0.5, 0.5, 0.5]], "relaxed_in": "r²SCAN", "starting_structure": "a calculated one from the Alexandria database"}, "ground_state": {"method": "r²SCAN", "program": "dft", "energy_above_hull_meV_per_atom": 55, "magnetic_order": "none"}, "notes_on_the_results": {"notes": ["The plasma frequency is 5.73 eV in the ab plane and 3.95 along c, with a root mean square of 5.21. On their own k-mesh, these sums have 0.54 states per eV and atom at the Fermi level.", "The resistivity times λ is 9.08 × 10⁻¹⁶ Ω m² in the ab plane and 19.6 along c, with a harmonic mean of 11.1."]}, "run_times": {"this_property": ["r²SCAN single point with band energies, 3 runs (4 atoms, 648 k-points): from 16 s (bands at 108 k-points) to 22 s (bands at 320 k-points) on 4 vCPUs (Intel Xeon), summing to 57 s.", "BoltzTraP2, band interpolation and Boltzmann transport, 2 runs (4 atoms, 5 bands): 9 s (108 irreducible k-points) and 10 s (264 irreducible k-points) on 4 vCPUs (Intel Xeon).", "Together these used 5.1 vCPU-minutes."]}}